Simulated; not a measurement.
{"series": "Core levels after adsorption of MoF6 on hydroxylated amorphous oxides", "what_changes": "the oxide", "about": "These values are gathered from the members' own records, and the series may have further members that aren't given here. A pair of members is compared in the methods that have both. The methods disagree on it if two put it in opposite orders, each by more than any stated margin, and it's otherwise too close to tell if one is within that margin. Signs are counted likewise. A percentage is null where the mean size is within the margin. Agreement between methods doesn't show that they're right.", "quantities": [{"quantity": "Mo 3d5/2 binding energy from the clean face's vacuum level, in eV", "methods_and_checks": ["Plane-wave PAW DFT in VASP 6.6.1, as the difference of total energies with and without a core hole, corrected on a surface for the hole's periodic images. Each functional takes the same structure, which r²SCAN+rVV10 in our DFT code relaxed, mostly from a learned potential's proposal. Each element's binding energies are tied to one measured line, so the functionals' agreement on their size shows little, and it's their changes between members that test them. The runs have a frozen core, and on our test molecules r²SCAN's 2p shifts of Al, Si, P and S were on average 6 to 7% larger than all-electron PySCF's, by up to 0.6 eV, and some metals' were off by as large a share or more. A small shift whose initial- and final-state parts nearly cancel can be off by a larger one. A member with unlike atoms of an element gives the sort that its note names. Unless the quantity names an element, that atom can be of another element from one member to the next, as the one that binds comes first. Outside metals each face has its own zero, its vacuum level, so a change of binding energy between faces includes that of their potentials, and spectra wouldn't show it as it stands. Members can differ in their site and coverage, and their own records have the known errors."], "members": [{"member": "amorphous Al₂O₃ with 7.2 OH per nm²", "note": "3d5/2 of Mo in MoF6, bonded to 6 F, and to O of the surface; its own record has a doubt; its sort is unchecked against measurements. Its energy was slow to settle, probably as electrons drifted into a level that the hole pulls down, so every functional's value may include some or all of that transfer. Its values, but for PBEsol's, are from a second start, which stops sooner, with less transfer of electrons, and where a transfer is real the first may be the better.", "r²SCAN": 239.14, "HSE06": 240.18, "PBEsol": 238.45}, {"member": "amorphous InGaZnO₄ with 6.9 OH per nm²", "note": "3d5/2 of Mo in MoF6, bonded to 6 F, and to O of the surface; its own record has a doubt; its sort is unchecked against measurements. Its energy was slow to settle, probably as electrons drifted into a level that the hole pulls down, so every functional's value may include some or all of that transfer. Its values, but for PBEsol's, are from a second start, which stops sooner, with less transfer of electrons, and where a transfer is real the first may be the better.", "r²SCAN": 238.89, "HSE06": 240.05, "PBEsol": 238.2}, {"member": "amorphous HfO₂ with 6.7 OH per nm²", "note": "3d5/2 of Mo in MoF6, bonded to 6 F, and to O of the surface; its own record has a doubt; its sort is unchecked against measurements. Its energy was slow to settle, probably as electrons drifted into a level that the hole pulls down, so every functional's value may include some or all of that transfer. Its values, but for PBEsol's, are from a second start, which stops sooner, with less transfer of electrons, and where a transfer is real the first may be the better.", "HSE06": 240.37, "PBEsol": 238.57}]}, {"quantity": "shift from free MoF6's Mo bonded to 6 F, in eV", "methods_and_checks": ["Plane-wave PAW DFT in VASP 6.6.1, as the difference of total energies with and without a core hole, corrected on a surface for the hole's periodic images. Each functional takes the same structure, which r²SCAN+rVV10 in our DFT code relaxed, mostly from a learned potential's proposal. Each element's binding energies are tied to one measured line, so the functionals' agreement on their size shows little, and it's their changes between members that test them. The runs have a frozen core, and on our test molecules r²SCAN's 2p shifts of Al, Si, P and S were on average 6 to 7% larger than all-electron PySCF's, by up to 0.6 eV, and some metals' were off by as large a share or more. A small shift whose initial- and final-state parts nearly cancel can be off by a larger one. A member with unlike atoms of an element gives the sort that its note names. Unless the quantity names an element, that atom can be of another element from one member to the next, as the one that binds comes first. Outside metals each face has its own zero, its vacuum level, so a change of binding energy between faces includes that of their potentials, and spectra wouldn't show it as it stands. Members can differ in their site and coverage, and their own records have the known errors."], "members": [{"member": "amorphous Al₂O₃ with 7.2 OH per nm²", "note": "3d5/2 of Mo in MoF6, bonded to 6 F, and to O of the surface; counted from free MoF6's Mo bonded to 6 F; its own record has a doubt; its sort is unchecked against measurements. Its energy was slow to settle, probably as electrons drifted into a level that the hole pulls down, so every functional's value may include some or all of that transfer. Its values, but for PBEsol's, are from a second start, which stops sooner, with less transfer of electrons, and where a transfer is real the first may be the better.", "r²SCAN": -4.53, "HSE06": -4.65, "PBEsol": -4.46}, {"member": "amorphous InGaZnO₄ with 6.9 OH per nm²", "note": "3d5/2 of Mo in MoF6, bonded to 6 F, and to O of the surface; counted from free MoF6's Mo bonded to 6 F; its own record has a doubt; its sort is unchecked against measurements. Its energy was slow to settle, probably as electrons drifted into a level that the hole pulls down, so every functional's value may include some or all of that transfer. Its values, but for PBEsol's, are from a second start, which stops sooner, with less transfer of electrons, and where a transfer is real the first may be the better.", "r²SCAN": -4.78, "HSE06": -4.78, "PBEsol": -4.71}, {"member": "amorphous HfO₂ with 6.7 OH per nm²", "note": "3d5/2 of Mo in MoF6, bonded to 6 F, and to O of the surface; counted from free MoF6's Mo bonded to 6 F; its own record has a doubt; its sort is unchecked against measurements. Its energy was slow to settle, probably as electrons drifted into a level that the hole pulls down, so every functional's value may include some or all of that transfer. Its values, but for PBEsol's, are from a second start, which stops sooner, with less transfer of electrons, and where a transfer is real the first may be the better.", "r²SCAN": -4.38, "HSE06": -4.46, "PBEsol": -4.34}], "agreement": {"margin": 0.1, "all methods": {"on_each_member's_sign": {"agree": 3, "disagree": 0}, "on_each_pair's_order": {"agree": 3, "disagree": 0}}, "HSE06 against r²SCAN": {"on_each_member's_sign": {"agree": 3, "disagree": 0}, "on_each_pair's_order": {"agree": 3, "disagree": 0}, "mean_difference": -0.0667, "mean_absolute_difference_as_percent_of_the_mean_size": 1.5, "mean_absolute_difference_in_changes_between_members_as_percent_of_their_mean_size": 30.0}, "PBEsol against r²SCAN": {"on_each_member's_sign": {"agree": 3, "disagree": 0}, "on_each_pair's_order": {"agree": 3, "disagree": 0}, "mean_difference": 0.06, "mean_absolute_difference_as_percent_of_the_mean_size": 1.3, "mean_absolute_difference_in_changes_between_members_as_percent_of_their_mean_size": 7.5}}}, {"quantity": "F 1s binding energy from the clean face's vacuum level, in eV", "methods_and_checks": ["Plane-wave PAW DFT in VASP 6.6.1, as the difference of total energies with and without a core hole, corrected on a surface for the hole's periodic images. Each functional takes the same structure, which r²SCAN+rVV10 in our DFT code relaxed, mostly from a learned potential's proposal. Each element's binding energies are tied to one measured line, so the functionals' agreement on their size shows little, and it's their changes between members that test them. The runs have a frozen core, and on our test molecules r²SCAN's 2p shifts of Al, Si, P and S were on average 6 to 7% larger than all-electron PySCF's, by up to 0.6 eV, and some metals' were off by as large a share or more. A small shift whose initial- and final-state parts nearly cancel can be off by a larger one. A member with unlike atoms of an element gives the sort that its note names. Unless the quantity names an element, that atom can be of another element from one member to the next, as the one that binds comes first. Outside metals each face has its own zero, its vacuum level, so a change of binding energy between faces includes that of their potentials, and spectra wouldn't show it as it stands. Members can differ in their site and coverage, and their own records have the known errors."], "members": [{"member": "amorphous Al₂O₃ with 7.2 OH per nm²", "note": "1s of F in MoF6, bonded to Mo, and to Al of the surface; its own record has a doubt; its sort is unchecked against measurements", "r²SCAN": 689.71, "HSE06": 689.64, "PBEsol": 689.66}, {"member": "amorphous InGaZnO₄ with 6.9 OH per nm²", "note": "1s of F in MoF6, bonded to Mo, and to In of the surface; its sort is unchecked against measurements", "r²SCAN": 689.41, "HSE06": 689.45, "PBEsol": 689.3}, {"member": "amorphous HfO₂ with 6.7 OH per nm²", "note": "1s of F in MoF6, bonded to Mo, and to Hf of the surface; its sort is unchecked against measurements", "r²SCAN": 689.55, "HSE06": 689.57, "PBEsol": 689.48}], "agreement": {"margin": 0.1, "all methods": {"on_each_member's_sign": {"agree": 3, "disagree": 0}, "on_each_pair's_order": {"agree": 2, "disagree": 0, "too_close_to_tell": 1}}, "HSE06 against r²SCAN": {"on_each_member's_sign": {"agree": 3, "disagree": 0}, "on_each_pair's_order": {"agree": 2, "disagree": 0, "too_close_to_tell": 1}, "mean_difference": -0.00333, "mean_absolute_difference_as_percent_of_the_mean_size": 0.0, "mean_absolute_difference_in_changes_between_members_as_percent_of_their_mean_size": 36.7}, "PBEsol against r²SCAN": {"on_each_member's_sign": {"agree": 3, "disagree": 0}, "on_each_pair's_order": {"agree": 3, "disagree": 0}, "mean_difference": -0.0767, "mean_absolute_difference_as_percent_of_the_mean_size": 0.0, "mean_absolute_difference_in_changes_between_members_as_percent_of_their_mean_size": 20.0}}}, {"quantity": "shift from free MoF6's F bonded to Mo, in eV", "methods_and_checks": ["Plane-wave PAW DFT in VASP 6.6.1, as the difference of total energies with and without a core hole, corrected on a surface for the hole's periodic images. Each functional takes the same structure, which r²SCAN+rVV10 in our DFT code relaxed, mostly from a learned potential's proposal. Each element's binding energies are tied to one measured line, so the functionals' agreement on their size shows little, and it's their changes between members that test them. The runs have a frozen core, and on our test molecules r²SCAN's 2p shifts of Al, Si, P and S were on average 6 to 7% larger than all-electron PySCF's, by up to 0.6 eV, and some metals' were off by as large a share or more. A small shift whose initial- and final-state parts nearly cancel can be off by a larger one. A member with unlike atoms of an element gives the sort that its note names. Unless the quantity names an element, that atom can be of another element from one member to the next, as the one that binds comes first. Outside metals each face has its own zero, its vacuum level, so a change of binding energy between faces includes that of their potentials, and spectra wouldn't show it as it stands. Members can differ in their site and coverage, and their own records have the known errors."], "members": [{"member": "amorphous Al₂O₃ with 7.2 OH per nm²", "note": "1s of F in MoF6, bonded to Mo, and to Al of the surface; counted from free MoF6's F bonded to Mo; its own record has a doubt; its sort is unchecked against measurements", "r²SCAN": -3.43, "HSE06": -3.57, "PBEsol": -3.44}, {"member": "amorphous InGaZnO₄ with 6.9 OH per nm²", "note": "1s of F in MoF6, bonded to Mo, and to In of the surface; counted from free MoF6's F bonded to Mo; its sort is unchecked against measurements", "r²SCAN": -3.74, "HSE06": -3.76, "PBEsol": -3.79}, {"member": "amorphous HfO₂ with 6.7 OH per nm²", "note": "1s of F in MoF6, bonded to Mo, and to Hf of the surface; counted from free MoF6's F bonded to Mo; its sort is unchecked against measurements", "r²SCAN": -3.59, "HSE06": -3.64, "PBEsol": -3.61}], "agreement": {"margin": 0.1, "all methods": {"on_each_member's_sign": {"agree": 3, "disagree": 0}, "on_each_pair's_order": {"agree": 2, "disagree": 0, "too_close_to_tell": 1}}, "HSE06 against r²SCAN": {"on_each_member's_sign": {"agree": 3, "disagree": 0}, "on_each_pair's_order": {"agree": 2, "disagree": 0, "too_close_to_tell": 1}, "mean_difference": -0.07, "mean_absolute_difference_as_percent_of_the_mean_size": 2.0, "mean_absolute_difference_in_changes_between_members_as_percent_of_their_mean_size": 38.7}, "PBEsol against r²SCAN": {"on_each_member's_sign": {"agree": 3, "disagree": 0}, "on_each_pair's_order": {"agree": 3, "disagree": 0}, "mean_difference": -0.0267, "mean_absolute_difference_as_percent_of_the_mean_size": 0.7, "mean_absolute_difference_in_changes_between_members_as_percent_of_their_mean_size": 12.9}}}, {"quantity": "shift from the substrate's own line, of a surface atom that the species has changed, in eV", "methods_and_checks": ["Plane-wave PAW DFT in VASP 6.6.1, as the difference of total energies with and without a core hole, corrected on a surface for the hole's periodic images. Each functional takes the same structure, which r²SCAN+rVV10 in our DFT code relaxed, mostly from a learned potential's proposal. Each element's binding energies are tied to one measured line, so the functionals' agreement on their size shows little, and it's their changes between members that test them. The runs have a frozen core, and on our test molecules r²SCAN's 2p shifts of Al, Si, P and S were on average 6 to 7% larger than all-electron PySCF's, by up to 0.6 eV, and some metals' were off by as large a share or more. A small shift whose initial- and final-state parts nearly cancel can be off by a larger one. A member with unlike atoms of an element gives the sort that its note names. Unless the quantity names an element, that atom can be of another element from one member to the next, as the one that binds comes first. Outside metals each face has its own zero, its vacuum level, so a change of binding energy between faces includes that of their potentials, and spectra wouldn't show it as it stands. Members can differ in their site and coverage, and their own records have the known errors."], "members": [{"member": "amorphous Al₂O₃ with 7.2 OH per nm²", "note": "2p3/2 of surface Al bonded to 5 O, and to F of the species; its own record has a doubt; its sort is unchecked against measurements", "r²SCAN": -0.34, "HSE06": -0.34, "PBEsol": -0.34}, {"member": "amorphous InGaZnO₄ with 6.9 OH per nm²", "note": "3d5/2 of surface In bonded to 4 O, and to 2 F of the species; its sort is unchecked against measurements", "r²SCAN": 0.74, "HSE06": 0.79, "PBEsol": 0.7}, {"member": "amorphous HfO₂ with 6.7 OH per nm²", "note": "4f7/2 of surface Hf bonded to 5 O, and to 2 F of the species; its sort is unchecked against measurements", "r²SCAN": 0.7, "HSE06": 0.76, "PBEsol": 0.64}], "agreement": {"margin": 0.1, "all methods": {"on_each_member's_sign": {"agree": 3, "disagree": 0}, "on_each_pair's_order": {"agree": 2, "disagree": 0, "too_close_to_tell": 1}}, "HSE06 against r²SCAN": {"on_each_member's_sign": {"agree": 3, "disagree": 0}, "on_each_pair's_order": {"agree": 2, "disagree": 0, "too_close_to_tell": 1}, "mean_difference": 0.0367, "mean_absolute_difference_as_percent_of_the_mean_size": 6.2, "mean_absolute_difference_in_changes_between_members_as_percent_of_their_mean_size": 5.6}, "PBEsol against r²SCAN": {"on_each_member's_sign": {"agree": 3, "disagree": 0}, "on_each_pair's_order": {"agree": 2, "disagree": 0, "too_close_to_tell": 1}, "mean_difference": -0.0333, "mean_absolute_difference_as_percent_of_the_mean_size": 5.6, "mean_absolute_difference_in_changes_between_members_as_percent_of_their_mean_size": 5.6}}}]}